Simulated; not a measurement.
{"step": "Mo(HI)(NH)I* → Mo(NH)I* + HI*", "face": "β-Mo₂N(001)", "about": "Part of a network of reactions for the thermal atomic layer deposition of Mo2N on itself. The slab was cut from the crystal at rev-vdW-DF2's lattice (a = 4.244, c = 7.987 Å), and is 10.3 Å thick, with its lowest 67% of atoms held and Mo and N outermost. In rev-vdW-DF2 it had the lowest surface energy of 12 endings with the film's own formula, of 8 low-index faces that aren't polar, each in its smallest cell. In rev-vdW-DF2's tests of this slab with Cl, CO and an adatom, a finer k-mesh than the energies' moved an energy of adsorption by up to 0.03 eV (1.3%), a wider cell (where the site was the same) by 0.01 eV (0.4%), and more held layers by 0.01 eV (0.6%), where the percentages are of those energies' mean size. In rev-vdW-DF2 3.5% of the bulk crystal's phonon modes are imaginary, down to 125i cm⁻¹, so it may distort, though this slab didn't. By that functional's static energies this ending would take up more N wherever the film is stable, so a lone fragment here binds to a face that would probably be partly covered. Vibrations are taken on a rigid slab, so by the reduced mass the stretch of a bond to one of its N, other than H's, can be a quarter or more too low. The film is taken to be this form of the crystal, though it may grow in another, or be amorphous.", "method": "Plane-wave PAW DFT in our DFT code. rev-vdW-DF2 made the structures and vibrations, from starts that learned potentials proposed, and r²SCAN+rVV10, optB88-vdW and RPBE are single points on those structures. optB88-vdW is close kin to rev-vdW-DF2, so their agreement shows little, and RPBE has no dispersion, so it binds large fragments too weakly. A star marks what is adsorbed. Each fragment is alone in its cell on a clean face, where a film that grows is crowded and rough. Energies are electronic, with no zero-point energy unless they say so. The slab is Mo72N36, with its lowest 72 atoms held, in a cell of 1.08 nm² by 27.5 Å, with a dipole correction. Its k-mesh is 2×2 shifted for structures and 3×3 shifted for energies, which are extrapolated from a Gaussian smearing of 0.2 eV. Each energy had a search for lower electronic states. rev-vdW-DF2's also tested for a magnet, and the other methods have spin only where it found one. Wavenumbers are with the slab held still, so by the reduced mass the stretch of a bond to one of its atoms is too low, by up to about half where that atom is much the lighter. Reactants and products are each at their lowest found, and apart, from runs that aren't among those timed here. Atoms count as bonded within 1.22 times the sum of their covalent radii plus 0.1 Å, and hollows of different stacking aren't told apart.", "search": "The learned potential PET-MAD began 18 scans and 40 guesses with the bonds half made, and refined the lowest, which it also tried at 24 other places. Another learned potential climbed from 32 copies of the lowest tops. DFT tried 2 of the lowest paths, and a lower one may exist. Moves between sites and conformers are taken to be faster than the step. One calculator jumped between all these structures, which is the likely cause of any warning on its trajectory's energy.", "known_errors": ["Against 15 barriers of small molecules on Ru, Rh, Ir and NiAl, derived from measurements (three are those of functionals that match molecular beams, one of them RPBE), the mean absolute error was 0.41 eV (46% of the mean size) in rev-vdW-DF2, 0.50 (55%) in r²SCAN+rVV10, 0.35 (39%) in optB88-vdW and 0.16 (18%) in RPBE. On average rev-vdW-DF2 put the 7 from the gas 0.56 eV (77%) too low, the 5 splittings on the surface 0.29 eV (31%) too low and the 3 recombinations 0.28 eV (22%) too high. In rev-vdW-DF2, 29 differences between them of over 0.2 eV (0.87 on average) were 58% off, and 86% had the right sign. So rev-vdW-DF2 missed our pass mark (0.2 eV and 25%, with differences under 50% off and 85% right in sign). RPBE met it. Trends between faces are barely tested. No measured case had a halogen, a precursor or a large ligand, or was on Mo or a silicide.", "In all 26 whole reactions that were checked against tabulated enthalpies (of metal halides, carbonyls and RuO₄), all four methods put the way from the gaseous precursor to the film too far uphill, by a mean 1.6 to 1.9 eV a molecule (47% to 57% of the mean size). Their spread doesn't show this error, and how it's shared among the steps is unknown.", "A random 162 steps were searched again on PET-MAD alone, about three times as hard and from another seed. In rev-vdW-DF2 its top was over 0.1 eV lower (about 14% of a typical barrier) in 24, and that much higher in 11. Only 10 of the lower ones were converged saddles that lead to the products, and those were at most 0.5 eV lower.", "As a test of the program alone, VASP made r²SCAN+rVV10 single points on the same structures for 1099 steps of smaller fragments without spin. Its barriers differed from our DFT code's by a mean 0.004 eV (0.6% of their mean size), and by at most 0.03."], "outcome": "The top is a saddle that was converged on DFT's forces, with a negative curvature along its mode. DFT relaxations from its two sides gave the structures before and after it. Those could stop at 0.05 eV/Å, so either may be a shelf and no true minimum.", "top_above_the_reactants_eV": {"rev-vdW-DF2": 0.05, "r²SCAN+rVV10": 0.05, "optB88-vdW": 0.03, "RPBE": 0.06, "range": "0.03 eV, of values near zero (0.02 eV without RPBE)"}, "reaction_energy_eV": {"rev-vdW-DF2": -0.35, "r²SCAN+rVV10": -0.33, "optB88-vdW": -0.31, "RPBE": -0.13, "range": "0.22 eV, 79% of their mean size (0.04 eV without RPBE)", "signs": "agree"}, "rates": {"about": "By transition-state theory, at kT/h over the highest in free energy of the top and the two sides, with no tunnelling, diffusion or count of equivalent paths. Where two fragments meet, a constant is per site, and is to be multiplied by both coverages. The adsorbate's atoms vibrate harmonically on a rigid slab, with imaginary modes and those under 50 cm⁻¹ raised to that, which understates the entropy of what is loosely bound.", "°C": [200, 300, 400], "forward": {"rev-vdW-DF2_zero_point_change_to_the_top_eV": -0.02, "rev-vdW-DF2_prefactor_over_the_top_at_300_°C_per_s": "5.0e+12", "log10_rate_constant_per_s": {"rev-vdW-DF2": [12.4, 12.5, 12.5], "r²SCAN+rVV10": [12.4, 12.5, 12.5], "optB88-vdW": [12.6, 12.6, 12.7], "RPBE": [12.2, 12.3, 12.4], "range": [0.4, 0.3, 0.3], "range_without_RPBE": [0.2, 0.1, 0.2]}}, "backward": {"rev-vdW-DF2_zero_point_change_to_the_top_eV": 0.01, "rev-vdW-DF2_prefactor_over_the_top_at_300_°C_per_s": "4.4e+12", "log10_rate_constant_per_s": {"rev-vdW-DF2": [8.3, 9.1, 9.7], "r²SCAN+rVV10": [8.5, 9.3, 9.8], "optB88-vdW": [9.0, 9.6, 10.1], "RPBE": [10.5, 10.9, 11.2], "range": [2.2, 1.8, 1.5], "range_without_RPBE": [0.7, 0.5, 0.4]}}}, "in_rev-vdW-DF2": {"apart": {"Mo(HI)(NH)I*": "Mo to 4 Mo; I to 1 Mo; N to 1 Mo", "Mo(NH)I*": "Mo to 4 Mo; I to 1 Mo; N to 1 Mo", "HI*": "I to 2 Mo"}, "along_the_path": {"before": {"eV_against_the_top_on_the_structures_mesh": -0.04, "parting_Mo1–I2_Å": 2.9, "bonded": "Mo to 4 Mo; I to 1 Mo; N to 1 Mo"}, "top": {"eV_against_the_top_on_the_structures_mesh": 0.0, "parting_Mo1–I2_Å": 3.39, "bonded": "Mo to 4 Mo; I to 1 Mo; N to 1 Mo"}, "after": {"eV_against_the_top_on_the_structures_mesh": -0.39, "parting_Mo1–I2_Å": 4.81, "bonded": "Mo to 4 Mo; I to 2 Mo; I to 1 Mo; N to 1 Mo"}}, "at_the_top": {"bonds_to_the_slab_Å": {"Mo1–Mo(s)": [2.59, 2.77, 2.8, 2.9], "I4–Mo(s)": [2.85], "N5–Mo(s)": [2.03]}, "own_bonds_Å": {"Mo1–I2": 3.39, "I2–H3": 1.69, "Mo1–I4": 2.76, "Mo1–N5": 1.87, "N5–H6": 1.02}, "bader_charge_e": -0.66, "bader_charges_e": {"Mo1": 0.67, "I2": -0.01, "H3": -0.1, "I4": -0.43, "N5": -1.15, "H6": 0.38}, "work_function_eV": {"clean": 4.15, "with_it": 3.93}, "d_band_centre_of_the_bonded_atoms_when_clean_eV": -0.3, "largest_move_of_a_slab_atom_Å": 0.16, "wavenumbers_cm-1": "28i 16 43 46 65 86 100 154 180 205 224 232 371 463 645 723 1817 3391", "structure_Å": "Mo1 0.00 0.00 1.60; I2 -2.32 2.02 3.03; H3 -2.52 2.09 4.71; I4 1.95 1.71 2.53; N5 -1.27 -1.36 1.76; H6 -1.80 -1.79 2.52; Mo(s) -1.39 -1.56 -0.26; Mo(s) 1.65 1.46 -0.29; Mo(s) -1.27 1.35 -0.20; Mo(s) 1.52 -1.45 -0.20"}}, "doubts": ["Some of these results are doubtful; see the notes after them."], "notes_on_the_results": {"doubts": ["Mo(HI)(NH)I* had the program's warning on its electronic state: density in vacuum.", "Mo(NH)I* had the program's warning on its electronic state: density in vacuum."]}, "run_times": ["a search for a fragment's poses with the learned potential PET-MAD (114 atoms): 871 s on 16 vCPUs (AMD EPYC).", "a search for a step's saddles with the learned potential PET-MAD (114 atoms): 1,621 s on 16 vCPUs (Intel Xeon).", "rev-vdW-DF2 search for a saddle and its ends in our DFT code, with the learned potential PET-MAD choosing the steps, 2 runs (114 atoms): 422 to 1,755 s each on 16 vCPUs (AMD EPYC, Intel Xeon).", "rev-vdW-DF2 relaxation of a slab in our DFT code (108 atoms): 56 s on 16 vCPUs (AMD EPYC).", "rev-vdW-DF2 single point on a slab in our DFT code, with a search for lower electronic states, 3 runs (108 to 114 atoms): 31 to 1,487 s each on 16 vCPUs (AMD EPYC, Intel Xeon).", "r²SCAN+rVV10 single point on a slab in our DFT code, with a search for lower electronic states, 2 runs (108 to 114 atoms): 215 to 227 s each on 16 vCPUs (AMD EPYC).", "optB88-vdW single point on a slab in our DFT code, with a search for lower electronic states, 2 runs (108 to 114 atoms): 95 to 116 s each on 16 vCPUs (AMD EPYC, Intel Xeon).", "RPBE single point on a slab in our DFT code, with a search for lower electronic states, 2 runs (108 to 114 atoms): 122 to 196 s each on 16 vCPUs (Intel Xeon).", "searches for saddles and their ends with a learned potential, and not DFT (114 atoms): 22 s on one shared H100.", "rev-vdW-DF2 force constants of an adsorbate by finite differences in our DFT code (114 atoms): 2,287 s on 16 vCPUs (Intel Xeon)."]}